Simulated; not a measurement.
{"formula": "Nb3Ru4Ge", "space_group": "R-3m", "property": "magnetic ground state among collinear orders", "method": {"name": "r²SCAN", "program": "dft", "known_error": "On metals with no moment on V to Ni or in an f shell in our tests, it told rightly whether a magnet has a net moment or is an antiferromagnet in 4 of 7, gave moments to 7 of 18 that have no magnetic order, and made weak magnets' moments several times too large. Its competing phases and elements may have used any of our builds. Put on one zero, their energies agreed within 0.13 meV per atom in nine of ten, but about one magnetic run in fifty ended in another state."}, "notes": ["The moments are spins alone, and a site's is that within a sphere whose radius is about 0.4 of its atom's shortest bond.", "A label such as Nb1 counts that element's sites, in the structure's order.", "The polarisation is averaged over about 0.1 eV."], "caution": "Some of these results are doubtful; see the notes after them.", "values": {"magnetic_order": "ferromagnetic", "kind_of_order_is_decided_in_this_method": true, "net_moment_μB_per_formula_unit": 0.95, "magnetisation_T": 0.092, "site_moments_μB": {"Nb1": 0.1, "Nb2": 0.03, "Ru1": 0.05, "Ru2": 0.31}, "spin_polarisation_at_fermi_level_percent": 27, "list_of_orders": [{"order": "parallel spins", "energy_meV_per_magnetic_atom": 0}, {"order": "no moments", "energy_meV_per_magnetic_atom": 5.0}]}, "structure": {"cell": {"a": 4.372, "c": 22.02}, "sites": [["Nb", "3a", 0, 0, 0], ["Nb", "6c", 0, 0, 0.2502], ["Ru", "6c", 0, 0, 0.1277], ["Ru", "6c", 0, 0, 0.3824], ["Ge", "3b", 0, 0, 0.5]], "relaxed_in": "r²SCAN", "starting_structure": "a calculated one from the Alexandria database"}, "ground_state": {"method": "r²SCAN", "program": "dft", "energy_above_hull_meV_per_atom": 59}, "notes_on_the_results": {"notes": ["By their coarse meshes of k-points, the list's energies can be several meV off.", "DFT often gives a metal weak moments that the real one lacks, so this one's may not be real.", "This is the lowest state found from nine collinear starts. The list's distances and energies, per magnetic atom, are from rougher runs with fewer k-points, on the structure relaxed from parallel spins. With the two compared states relaxed and with the full k-points, the best other state lies 5.5 meV per magnetic atom higher. The atoms that count as magnetic here are half of the Ru.", "The ground state leaves out spin–orbit coupling, which is strong on Ru, and can change or remove the moments, and with them the order and any gap."]}}